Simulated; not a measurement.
{"formula": "YbI2", "space_group": "P-3m1", "property": "Seebeck coefficient against doping and temperature", "of": {"carriers": "electrons"}, "method": {"name": "Boltzmann equation at a constant relaxation time, on r²SCAN's bands with spin–orbit coupling and without rVV10", "program": "The DFT code and BoltzTraP2 26.3.1", "known_error": "In our tests on 18 doped crystals with gaps under 1 eV in r²SCAN, it missed 76 measured coefficients by 24 μV/K in the median, and nine in ten by under 100."}, "notes": ["BoltzTraP2 interpolated the bands from 380 k-points that symmetry leaves distinct, and misses further points near the edges by about 1 meV.", "The undoped values hang on the gap, and the coefficient above all on the assumption that electrons and holes have the same relaxation time.", "Each mass is that of one parabolic band with as many electrons and the same conductivity or Seebeck coefficient. Those are of the electrons alone, and count the undoped crystal's own among them.", "The values without an axis are for grains of all orientations side by side.", "While one sign of carrier conducts, the coefficient depends on how the relaxation time changes with energy, and not on its length. The second set of values has scattering in proportion to the density of states, which in doped crystals missed measurements by more, nearly always falling short, and sometimes had the wrong sign.", "The highest power factor is sought among the dopings of 10¹⁷ to 10²¹ per cm³ that give the coefficient the carriers' own sign, and leave the Fermi level within 0.5 eV of the gap.", "Doping only moves the Fermi level in the static crystal's bands, which is crude at 10²¹ per cm³. Phonon drag and polarons are left out, and whether the crystal can be so doped or so heated isn't calculated.", "The remaining notes are on the crystal's structure and ground state.", "r²SCAN binds trivalent Yb too weakly, by about 0.6 eV for each Yb atom beyond its usual error, and divalent YbCl₂ by 0.4, in our tests against measurement.", "r²SCAN puts ytterbium's filled 4f states too high, so the real gap may be much wider than r²SCAN's.", "The ground state's two gaps alone don't show whether spin–orbit coupling has inverted the bands.", "With spin–orbit coupling a gap in r²SCAN+rVV10 is usually too narrow, unless the bands are inverted, so it needn't be nearer the real one than the gap without."], "caution": "Some of these results are doubtful; see the notes after them.", "structure": {"cell": {"a": 4.402, "c": 6.983}, "sites": [["Yb", "1a", 0, 0, 0], ["I", "2d", "1/3", "2/3", 0.256]], "relaxed_in": "r²SCAN+rVV10", "starting_structure": "a calculated one from the Materials Project"}, "values": {"net_doping_per_cm3": [1e+18, 1e+19, 1e+20, 1e+21], "seebeck_coefficient_microvolt_per_K": {"300 K": [-547, -365, -180, -58], "600 K": [-327, -320, -255, -104], "900 K": [-243, -242, -229, -136]}, "seebeck_coefficient_with_scattering_by_density_of_states_microvolt_per_K": {"300 K": [-492, -309, -131, -33], "600 K": [-273, -265, -200, -73], "900 K": [-198, -196, -184, -107]}, "seebeck_coefficient_by_axis_microvolt_per_K": {"a": {"300 K": [-548, -366, -181, -60], "600 K": [-330, -322, -258, -106], "900 K": [-246, -245, -232, -139]}, "c": {"300 K": [-536, -352, -165, -15], "600 K": [-291, -283, -214, -42], "900 K": [-183, -182, -168, -64]}}, "conductivity_over_relaxation_time_1e18_per_ohm_m_s": {"300 K": [0.06, 0.52, 5.1, 44], "600 K": [2.2, 2.5, 5.5, 43], "900 K": [11, 11, 13, 42]}, "conductivity_over_relaxation_time_by_axis_1e18_per_ohm_m_s": {"a": {"300 K": [0.083, 0.71, 7.0, 63], "600 K": [3.1, 3.4, 7.7, 62], "900 K": [15, 16, 18, 61]}, "c": {"300 K": [0.014, 0.12, 1.1, 6.0], "600 K": [0.42, 0.46, 1.0, 5.0], "900 K": [1.5, 1.5, 1.8, 4.2]}}, "undoped_seebeck_coefficient_microvolt_per_K": {"300 K": -622, "600 K": -328, "900 K": -243}, "undoped_seebeck_coefficient_with_scattering_by_density_of_states_microvolt_per_K": {"300 K": -576, "600 K": -274, "900 K": -198}, "undoped_seebeck_coefficient_by_axis_microvolt_per_K": {"a": {"300 K": -622, "600 K": -331, "900 K": -246}, "c": {"300 K": -619, "600 K": -292, "900 K": -184}}, "undoped_conductivity_over_relaxation_time_1e18_per_ohm_m_s": {"300 K": 0.023, "600 K": 2.2, "900 K": 11}, "undoped_conductivity_over_relaxation_time_by_axis_1e18_per_ohm_m_s": {"a": {"300 K": 0.031, "600 K": 3.1, "900 K": 15}, "c": {"300 K": 0.0052, "600 K": 0.42, "900 K": 1.5}}, "undoped_carriers_of_each_sign_per_cm3": {"300 K": 4.3e+17, "600 K": 4.6e+19, "900 K": 2.5e+20}, "fermi_level_above_the_conduction_band_bottom_eV": {"300 K": [-0.1, -0.04, 0.03, 0.19], "600 K": [-0.06, -0.06, -0.01, 0.17], "900 K": [-0.01, 0.0, 0.01, 0.16]}, "conductivity_mass_in_electron_masses": {"300 K": [0.55, 0.55, 0.56, 0.64], "600 K": [0.59, 0.59, 0.6, 0.66], "900 K": [0.64, 0.64, 0.65, 0.69]}, "seebeck_mass_in_electron_masses": {"300 K": [1.7, 1.7, 1.7, 2.0], "600 K": [1.8, 1.8, 1.8, 1.9], "900 K": [1.8, 1.8, 1.8, 1.8]}, "highest_power_factor_over_relaxation_time_1e10_W_per_m_K2_s": {"300 K": 18, "600 K": 49, "900 K": 80}, "doping_at_that_power_factor_per_cm3": {"300 K": 2e+20, "600 K": 6e+20, "900 K": 8e+20}, "seebeck_coefficient_at_that_power_factor_microvolt_per_K": {"300 K": -122, "600 K": -139, "900 K": -153}, "gap_of_these_bands_eV": 0.37}, "ground_state": {"method": "r²SCAN+rVV10", "program": "dft", "energy_above_hull_meV_per_atom": 0, "magnetic_order": "none"}, "notes_on_the_results": {"notes": ["The undoped crystal's own electrons and holes change the coefficient by 10 μV/K or more up to 10¹⁸ per cm³ at 300 K, up to 10²⁰ at 600 K and up to 10²⁰ at 900 K, and the second set's often at heavier doping and lower temperature too. Those values hang on the gap, and on giving electrons and holes the same relaxation time. r²SCAN usually makes a gap too narrow. HSE06 gives these bands a gap of 2.43 eV.", "The bands have a gap of 0.37 eV, against a gap of 0.88 eV without spin–orbit coupling. r²SCAN puts empty f bands too low and filled ones too high, so these results would be unreliable if the narrow f bands of Yb lay near a band edge, which this calculation doesn't tell.", "Within 0.3 eV of their bottom, the conduction bands have minima at M (3 valleys). Valleys with a barrier of under 15 meV between them count as one."]}, "run_times": {"this_property": ["r²SCAN single point, 2 runs (3 atoms): 5 s (100 k-points) and 6 s (450 k-points) on 4 vCPUs (AMD EPYC).", "r²SCAN single point with band energies, 3 runs (3 atoms, 240 k-points): from 4 s (bands at 22 k-points) to 8 s (bands at 142 k-points) on 4 vCPUs (AMD EPYC), summing to 16 s.", "r²SCAN+SOC single point with band energies (3 atoms, 240 k-points, bands at 54 k-points): 26 s on 4 vCPUs (Intel Xeon).", "r²SCAN+SOC single point with band energies, 2 runs (3 atoms, 240 k-points): 8 s (bands at 212 k-points) and 23 s (bands at 154 k-points) on 16 vCPUs.", "BoltzTraP2, band interpolation and Boltzmann transport (3 atoms, 5 bands, 380 irreducible k-points): 6 s on 4 vCPUs (AMD EPYC).", "BoltzTraP2, band interpolation and search for valleys (3 atoms, 5 bands, 380 irreducible k-points): 4 s on 4 vCPUs (AMD EPYC).", "Together these used 12 vCPU-minutes."]}}